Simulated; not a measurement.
{"film": "amorphous InGaZnO₄ of low density (4.75 g/cm³)", "defect": "one H in an oxygen vacancy", "method": "Plane-wave PAW DFT in VASP 6.6.1, with the potentials In_d, Ga_d_GW, Zn, O and H, at 450 eV, in a periodic amorphous cell of about 72 metal atoms, made self-consistent at the one k-point (¼, ¼, ¼). Each run begins with a rough one in PBEsol, which in a charged cell gives a BRMIX warning, as it starts from neutral atoms. Every run is a single point at a structure that r²SCAN relaxed in our DFT code, in a cell that a learned potential had quenched. A defect's structure is a minimum from a search about one site. It needn't be the lowest there, nor its charge the stable one. The cell has one defect for about 100 O, and a uniform background cancels any charge. Its O are matched to the perfect film's by the least movement, which also names any vacant site, and a distance from the defect is from the nearest of that site and its H. r²SCAN and LAK are meta-GGAs, and HSE06 is a screened hybrid. A hyperfine coupling, as ESR or ENDOR sees it, is between the cell's one unpaired electron and a nucleus, with the atoms at rest, scalar relativity and no spin–orbit coupling. It has an isotropic (Fermi contact) part and a dipolar one, and its principal values include both. The core's polarisation is included for O, and left out for the metals. The nuclear g-factors are 5.586 for ¹H, −0.758 for ¹⁷O, 1.231 for ¹¹⁵In, 1.344 for ⁶⁹Ga and 0.350 for ⁶⁷Zn, from PySCF's table. An atom's spin is that within its own sphere, so the atoms' spins add up to less than one, and H's small sphere holds only about 37% of a neutral H atom's. The spread is the share of the atoms over which the spin lies, by the participation ratio of their spins' sizes. The pattern's standard deviation is that in field of all the ESR lines together, resolved splittings included, from the couplings of all the cell's In, Ga and H, taken as those isotopes, over all directions, at a g of 2 and in a much greater field. It isn't one line's width, and where one nucleus gives most of it, ESR may see separate lines. In, Ga and Zn count as bonded to O within 2.65, 2.35 and 2.5 Å, and to H within 2.45, 2.2 and 2.25, and H to O within 1.3.", "film's_making": "The film is modelled by 8 cubic, periodic and stoichiometric cells of 168 atoms, with no surface and no hydrogen of their own. A learned potential cooled each from a melt, at 10 K/ps from 1,900 to 700 K, in a swollen box that it then released, which left it less dense, with wider voids. r²SCAN relaxed the cells to zero pressure, though a cube keeps a shear stress of about 1 GPa, and aged them: it put a vacancy (neutral, and +2) or a proton at each O, or a hydride beside each metal atom, relaxed, undid that and relaxed again, and kept any form that was over 0.04 eV lower with no O–O or metal–metal bond. A wider search can still find lower ones. A sputtered or ALD film isn't made so, and its structure may differ.", "known_errors": "Such a form is almost never the stable one, and many sites have none. Of about 2,100, 99% lay over the mean of the two neighbouring charges in HSE06, and a neutral H atom by 1.7 to 3.2 eV. In eight small radicals in r²SCAN, each element's largest principal values were on average within 3% of those of PySCF with all electrons. In another, whose spin lies in a p orbital of O, r²SCAN's isotropic part there was 50% too large, and HSE06's 4%. At a Zn with spin in its d shell, the core's term that is left out can exceed the isotropic coupling. In six defects' cells in r²SCAN, four k-points moved the largest isotropic coupling by at most 3%, though in three the gap closed, so a larger cell, which wasn't tried, might not hold the electron so. LAK's and HSE06's values are at r²SCAN's structure, and would differ at their own. No second code has repeated a film.", "lab_check": "Against the largest principal values at ten nuclei, of interstitial Zn in ZnSe, H in CaF₂, muonium in MgO and the radicals ZnH, GaO and InO, HSE06's median miss was 5%, with eight within 30%, which passes our bars of 15% and three quarters. r²SCAN's was 5%, and LAK's 6%. But the only Ga and In among them, in GaO and InO, were 46 and 68% too small in HSE06, 30 and 44% in r²SCAN, and 10 and 12% in LAK. We found no measured coupling of a vacancy, or in a film.", "series": "Hyperfine couplings: single H atoms in oxygen vacancies in amorphous InGaZnO₄ of low density (4.75 g/cm³)", "cell": {"name": "cell 8, site 152", "atoms_with_no_defect": "In24 Ga24 Zn24 O96", "side_Å": 13.98, "film's_density_g/cm³": 4.75}, "charge": "0", "hydrogen_is": "H on metal", "metals_about_the_vacant_site_in_the_perfect_film": "In2Zn", "atoms_within_4_Å_of_the_defect_or_described_below,_by_their_numbers_in_this_cell,_xyz_in_Å": "the vacant site: 0.30 -0.33 -0.27; H 167: 0.00 0.00 0.00; Zn 52: 1.00 0.00 1.29; In 21: -1.31 1.38 -0.52; In 11: 2.53 -0.67 -0.92; O 101: 2.59 1.10 0.50; O 76: 0.09 2.88 0.03; O 123: 1.77 -0.29 -2.84; O 86: -2.46 0.87 1.45; O 117: -2.81 -0.12 -1.02; O 73: -0.93 1.18 -2.76; O 82: 0.70 -0.18 3.09; Ga 37: 0.01 -0.32 -3.44; Ga 26: -3.25 -0.63 0.67; In 12: 1.77 3.10 1.21; O 87: -1.48 -1.37 -3.46; O 155: -2.81 -2.41 0.93; O 112: -2.72 2.85 -0.50; In 18: 2.69 0.39 -4.71; Zn 61: 5.71 -0.55 -1.41; O 158: 4.34 -1.40 -0.29", "about_this_form": ["A wider search in r²SCAN has since found a lower form at this site and charge."], "electrons": "one more than O²⁻, OH⁻, H⁻ and H₂ need", "energy_over_the_mean_of_the_two_neighbouring_charges'_forms_in_HSE06_in_dft,_which_is_positive_if_this_form_is_never_the_stable_one_eV": 0.9, "spin's_spread": {"r²SCAN": 0.034, "LAK": 0.034, "HSE06": 0.029}, "atom_with_the_most_spin_in_its_sphere": {"r²SCAN": "In 11", "LAK": "In 11", "HSE06": "In 11"}, "nuclei,_which_are_any_H_and_the_atoms_with_the_most_spin_or_contact_density": [{"nucleus": "¹H of atom 167", "neighbours_(and_how_many_O_each_metal_has)": "Zn at 1.63 Å (2 O), In at 1.97 Å (5 O); nearest O at 2.86 and 2.88 Å", "spin_in_s,_p_and_d": {"r²SCAN": "0.024 0.001 0.000", "LAK": "0.023 0.001 0.000", "HSE06": "0.021 0.001 0.000"}, "isotropic_coupling_MHz": {"r²SCAN": 95, "LAK": 92, "HSE06": 83}, "principal_values_MHz": {"r²SCAN": [91, 92, 104], "LAK": [87, 88, 100], "HSE06": [78, 79, 92]}}, {"nucleus": "¹¹⁵In of atom 11", "neighbours": "O at 2.06, 2.10 and 2.26 Å; nearest metal Zn at 2.76 Å", "from_the_defect_Å": 2.35, "in_the_perfect_film": "O at 2.06, 2.08, 2.08 and 2.09 Å; nearest metal Ga at 3.28 Å", "moved_from_there_Å": 0.46, "spin_in_s,_p_and_d": {"r²SCAN": "0.149 0.071 0.009", "LAK": "0.154 0.073 0.004", "HSE06": "0.175 0.069 0.012"}, "isotropic_coupling_MHz": {"r²SCAN": 4792, "LAK": 4812, "HSE06": 5045}, "principal_values_MHz": {"r²SCAN": [4709, 4719, 4948], "LAK": [4727, 4733, 4976], "HSE06": [4958, 4966, 5212]}}, {"nucleus": "¹⁷O of atom 158", "neighbours_(and_how_many_O_each_metal_has)": "Zn at 1.90 Å (3 O), Zn at 1.96 Å (4 O), In at 2.06 Å (3 O)", "from_the_defect_Å": 4.19, "in_the_perfect_film": "Zn at 1.91 Å (3 O), Zn at 1.98 Å (4 O), In at 2.08 Å (4 O)", "moved_from_there_Å": 0.29, "spin_in_s,_p_and_d": {"r²SCAN": "0.009 0.089 0.000", "LAK": "0.009 0.094 0.000", "HSE06": "0.010 0.088 0.000"}, "isotropic_coupling_MHz": {"r²SCAN": -80, "LAK": -82, "HSE06": -79}, "principal_values_MHz": {"r²SCAN": [-62, -63, -115], "LAK": [-65, -65, -114], "HSE06": [-61, -62, -115]}}, {"nucleus": "¹⁷O of atom 123", "neighbours_(and_how_many_O_each_metal_has)": "Ga at 1.86 Å (4 O), In at 2.10 Å (3 O), In at 2.19 Å (6 O)", "from_the_defect_Å": 2.96, "in_the_perfect_film": "Ga at 1.85 Å (4 O), In at 2.09 Å (4 O), In at 2.17 Å (6 O)", "moved_from_there_Å": 0.08, "spin_in_s,_p_and_d": {"r²SCAN": "0.009 0.047 0.000", "LAK": "0.009 0.052 0.000", "HSE06": "0.009 0.047 0.000"}, "isotropic_coupling_MHz": {"r²SCAN": -79.0, "LAK": -80.0, "HSE06": -80.5}, "principal_values_MHz": {"r²SCAN": [-69.5, -69.8, -97.8], "LAK": [-70.8, -71.2, -98.1], "HSE06": [-70.6, -71.0, -99.9]}}, {"nucleus": "⁶⁷Zn of atom 52", "neighbours": "O at 1.83 and 2.09 Å; H at 1.63 Å; nearest metal In at 2.76 Å", "from_the_defect_Å": 1.63, "in_the_perfect_film": "O at 1.84, 1.87 and 2.00 Å; nearest metal Zn at 2.93 Å", "moved_from_there_Å": 1.21, "spin_in_s,_p_and_d": {"r²SCAN": "0.000 0.022 0.011", "LAK": "-0.002 0.021 0.011", "HSE06": "0.001 0.022 0.010"}, "isotropic_coupling_MHz": {"r²SCAN": -1.0, "LAK": -7.2, "HSE06": 0.3}, "principal_values_MHz": {"r²SCAN": [-5.3, -7.4, 9.8], "LAK": [4.2, -11.9, -13.9], "HSE06": [-4.1, -5.8, 10.9]}}, {"nucleus": "¹¹⁵In of atom 21", "neighbours": "O at 2.04, 2.13, 2.18, 2.29 and 2.34 Å; H at 1.97 Å; nearest metal Ga at 3.04 Å", "from_the_defect_Å": 1.97, "in_the_perfect_film": "O at 2.08, 2.13, 2.22, 2.23, 2.24 and 2.32 Å; nearest metal Zn at 2.96 Å", "moved_from_there_Å": 0.16, "spin_in_s,_p_and_d": {"r²SCAN": "0.010 0.011 0.006", "LAK": "0.010 0.012 0.005", "HSE06": "0.011 0.011 0.005"}, "isotropic_coupling_MHz": {"r²SCAN": 303, "LAK": 282, "HSE06": 292}, "principal_values_MHz": {"r²SCAN": [287, 289, 332], "LAK": [266, 268, 313], "HSE06": [276, 278, 321]}}, {"nucleus": "¹¹⁵In of atom 18", "neighbours": "O at 2.09, 2.17, 2.19, 2.32, 2.34 and 2.38 Å; nearest metal Ga at 2.99 Å", "from_the_defect_Å": 5.09, "in_the_perfect_film": "O at 2.09, 2.17, 2.19, 2.32, 2.34 and 2.35 Å; nearest metal Ga at 2.99 Å", "moved_from_there_Å": 0.03, "spin_in_s,_p_and_d": {"r²SCAN": "0.005 0.004 0.001", "LAK": "0.005 0.004 0.001", "HSE06": "0.005 0.003 0.001"}, "isotropic_coupling_MHz": {"r²SCAN": 150, "LAK": 128, "HSE06": 129}, "principal_values_MHz": {"r²SCAN": [145, 146, 159], "LAK": [123, 123, 137], "HSE06": [124, 125, 138]}}, {"nucleus": "⁶⁷Zn of atom 61", "neighbours": "O at 1.89, 1.96, 1.96 and 2.07 Å; nearest metal Ga at 2.99 Å", "from_the_defect_Å": 5.54, "in_the_perfect_film": "O at 1.92, 1.98, 2.00 and 2.07 Å; nearest metal Ga at 3.04 Å", "moved_from_there_Å": 0.15, "spin_in_s,_p_and_d": {"r²SCAN": "0.003 0.003 0.003", "LAK": "0.003 0.003 0.003", "HSE06": "0.002 0.003 0.002"}, "isotropic_coupling_MHz": {"r²SCAN": 11.9, "LAK": 11.0, "HSE06": 9.9}, "principal_values_MHz": {"r²SCAN": [10.8, 11.2, 13.7], "LAK": [9.9, 10.3, 12.9], "HSE06": [9.0, 9.3, 11.4]}}], "ESR_pattern's_standard_deviation_mT": {"whole": {"r²SCAN": 493.1, "LAK": 494.9, "HSE06": 518.9}, "without_the_nucleus_that_adds_most": {"r²SCAN": 34.8, "LAK": 32.0, "HSE06": 32.9}}, "run_times": ["r²SCAN single point with spin, and hyperfine couplings, in VASP (168 atoms): 1,825 s on 16 vCPUs (Intel Xeon).", "LAK single point with spin, and hyperfine couplings, in VASP (168 atoms): 3,392 s on 16 vCPUs (AMD EPYC).", "HSE06 single point with spin, and hyperfine couplings, in VASP (168 atoms): 3,854 s on 32 vCPUs (AMD EPYC)."]}